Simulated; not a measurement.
{"formula": "YSc3P4", "space_group": "Cmmm", "property": "Bader charges", "method": {"name": "r²SCAN, with Bader's analysis of the density", "program": "our DFT code", "known_error": "In our tests on over 100 crystals, our DFT code's and VASP's mean charges of an element differed by 0.01 e in the median, and by about 0.3 e at most, in perchlorates, where our DFT code's match a calculation with all the electrons."}, "notes": ["A Bader charge is not an oxidation state: in a salt it's usually smaller, and in an alloy it also counts how the atoms share the space.", "Our own script averages the atoms' charges, and gives any maximum of the density on a bond between two like atoms of a non-metal or metalloid to those atoms.", "Electrons between the atoms, as in an electride, count as an atom's unless the density has a maximum there."], "structure": {"cell": {"a": 7.653, "b": 10.831, "c": 3.831}, "sites": [["Y", "2a", 0, 0, 0], ["Sc", "2b", 0.5, 0, 0], ["Sc", "4f", 0.25, 0.25, 0.5], ["P", "4h", 0.2606, 0, 0.5], ["P", "4i", 0, 0.2553, 0]], "relaxed_in": "r²SCAN", "starting_structure": "a calculated one from the Alexandria database"}, "values": {"mean_charges_e": {"Y": 1.82, "Sc": 1.72, "P": -1.75}, "mean_basin_volumes_Å3": {"Y": 14.3, "Sc": 10.8, "P": 28.1}}, "ground_state": {"method": "r²SCAN", "program": "our DFT code", "energy_above_hull_meV_per_atom": 24, "magnetic_order": "none"}, "run_times": {"this_property": ["Our DFT code, r²SCAN single point with Bader charges (8 atoms, 600 k-points): 17 s on 4 vCPUs (AMD EPYC)."]}}